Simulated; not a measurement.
{"formula": "Sc6SiAs2Se3", "space_group": "C2/m", "property": "optical response and colour of a metal", "method": {"name": "r²SCAN", "program": "dft", "known_error": "In our tests on 21 metals, its reflectance near 633 nm missed the measured one by 4 percentage points in the median, but by 19 to 28 in copper, TiN and AuAl₂, and in an earlier test by 38 in VN."}, "notes": ["The spectrum is that of independent particles, without local fields or spin–orbit coupling. The free electrons' damping isn't calculated, but taken as 0.1 eV. The transitions between bands are smeared by 0.1 eV, and their lifetimes, which would smooth peaks and dips, are left out.", "A reflectance is a flat surface's at normal incidence, and the colour is that of its mirror reflection in daylight. They and ε are means over polarisations. The film is free-standing and has that mean ε, and the sunlight is AM1.5G. The sphere is far smaller than the wavelength, and a value for a range is a mean over photon energy.", "The lowest plasmon is taken as the first energy at which ε₁ rises through zero with an ε₂ under 2, or under 5 if that zero is sharp. The strongest peak of energy loss can lie far higher. Over 8 eV ε₁ often grazes zero, so the plasmon can be many eV wide, and another zero could have counted. Its energy hasn't been tested against measurement."], "structure": {"cell": {"a": 16.918, "b": 3.86, "c": 7.772, "beta": 103.74}, "sites": [["Sc", "4i", 0.161, 0, 0.0874], ["Sc", "4i", 0.1695, 0, 0.5758], ["Sc", "4i", 0.4982, 0, 0.7615], ["Si", "2a", 0, 0, 0], ["As", "4i", 0.3332, 0, 0.6664], ["Se", "2c", 0, 0, 0.5], ["Se", "4i", 0.332, 0, 0.1675]], "relaxed_in": "r²SCAN", "starting_structure": "a calculated one from the Alexandria database"}, "values": {"unscreened_plasma_energy_of_free_electrons_eV": 4.03, "least_unscreened_plasma_energy_over_polarisations_eV": 3.79, "polarisation_of_plasmon_and_onset": "none, as they are those of the mean ε", "lowest_plasmon_eV": 17.77, "interband_onset_eV": null, "reflectance_percent": {"450 nm": 34, "550 nm": 36, "633 nm": 37, "650 nm": 37}, "permittivity_at_633_nm": {"ε1": 6.5, "ε2": 10}, "interband_ε2": {"0.5 eV": 1.7, "0.75 eV": 1.1, "1 eV": 3.0, "1.25 eV": 5.6, "1.5 eV": 7.1, "2 eV": 10, "3 eV": 8.9, "5 eV": 8.8}, "colour_CIELAB": {"L*": 66, "a*": 1, "b*": 2, "C*": 2}, "sunlight_absorbed_by_an_opaque_piece_percent": 60, "daylight_through_a_10_nm_film_percent": 41, "width_of_hyperbolic_range_eV": 0.0, "absorption_of_a_small_sphere_in_water_um2_per_um3": {"400 to 700 nm": 15, "700 to 1350 nm": 9.8}, "mean_interband_ε2_from_800_to_2500_nm": 3.6}, "ground_state": {"method": "r²SCAN", "program": "dft", "energy_above_hull_meV_per_atom": 6, "magnetic_order": "none"}, "notes_on_the_results": {"notes": ["The free electrons' plasma energy is 4.03 eV (4.2 along b, 4.1 at 49° from a and 3.8 at 36° from c). The mean ε₁ first rises through zero at 1.04 eV, but with an ε₂ of 4.7 that is too damped to count as a plasmon. With such a loss a zero counts only if its width is under a fifth of its energy, and this one's width is 0.28 eV, which depends on the assumed damping. The lowest zero that is sharp, or has little loss, is the plasmon at 17.77 eV.", "Up to 8 eV, the mean ε₂ of the transitions between bands has local peaks of 10 at 2.0 eV and 8.8 at 5.0 eV. It is already over 1 at 0.3 eV, the lowest energy that is looked at, so no onset is given. A clear window, in which it stays under 1 just above the plasmon, is looked for only where the plasmon lies under 5 eV.", "At 633 nm, depending on the polarisation, the reflectance runs from 35 to 39%, a contrast of 4 points.", "Between 0.5 and 5 eV, a small sphere of it in water absorbs with its most prominent peak at 0.96 eV, where its cross-section for each volume is 20 μm² per μm³ and ε is −4.0 + 3.6i for the polarisation that absorbs most. By 5 eV that cross-section has risen further, to 43. The sphere's plasmon needs ε₁ near −3.5 and a small ε₂.", "From 5.43 eV to 6.98 eV, ε₁ is negative for one polarisation and positive for another, and that is the widest of several such stretches. But to count as hyperbolic it has to be larger in size than ε₂ in both, and no such range is 0.05 eV wide. Within that stretch it comes nearest at 5.83 eV, where ε is −0.97 + 7.8i along b and 0.83 + 6.8i at 37° from c."]}, "run_times": {"this_property": ["r²SCAN single point with independent-particle optics (12 atoms, 288 k-points, 144-point k-mesh for the optics, 177 bands, k·p interpolation between the k-points): 89 s on 16 vCPUs (AMD EPYC)."]}}